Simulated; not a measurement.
{"formula": "CsSb4O6I", "space_group": "P6/mmm", "property": "band gap", "method": {"name": "HSE06, without phonons or spin–orbit coupling, but for the values that name the coupling", "program": "dft", "known_error": "In our tests on 31 oxides and halides of Zn, Cd, Ga, In, Ge, Sn or Sb, HSE06's gap was nearly always narrower than the measured one, by 0.55 eV on average."}, "notes": ["The change that spin–orbit coupling makes to the gap is from HSE06 made self-consistent with it."], "structure": {"cell": {"a": 5.774, "c": 9.619}, "sites": [["Cs", "1a", 0, 0, 0], ["Sb", "4h", "1/3", "2/3", 0.2907], ["O", "6i", 0.5, 0, 0.1808], ["I", "1b", 0, 0, 0.5]], "relaxed_in": "r²SCAN+rVV10", "starting_structure": "a calculated one, made by putting other elements into a structure from the Materials Project or the Crystallography Open Database and relaxing it with the learned potential PET-OMat"}, "values": {"band_gap_eV": 3.29, "gap_type": "indirect", "valence_top_at": "L", "conduction_bottom_at": "Γ", "least_direct_gap_eV": 3.62, "least_direct_gap_at": "Γ", "band_gap_with_spin_orbit_eV": 3.15, "least_direct_gap_with_spin_orbit_eV": 3.49}, "ground_state": {"method": "r²SCAN+rVV10", "program": "dft", "energy_above_hull_meV_per_atom": 36, "band_gap_eV": 2.77, "band_gap_with_spin_orbit_eV": 2.64, "magnetic_order": "none"}, "run_times": {"this_property": ["HSE06 single point with band energies, 2 runs (12 atoms): 22 s (18 k-points, bands at 1 k-point) and 23 s (48 k-points, bands at 5 k-points) on 16 vCPUs (Intel Xeon).", "HSE06+SOC single point with band energies (12 atoms, 18 k-points, bands at 1 k-point): 99 s on 16 vCPUs (Intel Xeon).", "Together these used 38 vCPU-minutes."]}}